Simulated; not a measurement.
{"formula": "CoGa2S4", "space_group": "I-4", "property": "surface energy and band edges", "of": {"face": "(0 0 1)", "termination": "half a plane of Ga, with 2 S at 1.27 Å beneath it as cut"}, "method": {"name": "r²SCAN on a slab, with HSE06 for the band edges that are marked so", "program": "dft", "known_error": "Magnets with a gap are untested, and on ten faces of other crystals ionisation energies were on average 0.8 eV too low in r²SCAN and 0.4 eV off in HSE06, and up to 1.7 and 1.1 too low."}, "notes": ["Those differ slightly, which adds to the error of any difference between the runs, and can by itself fail a check.", "The slab was started in the crystal's magnetic order, and no other was tried at the face.", "The band edges are the crystal's own, and leave out the face's states in the gap.", "The moments are sizes, for each element's outermost atoms, however deep those lie. Each is within a sphere whose radius is about 0.4 of its atom's shortest bond, so a change in that bond at the face changes the value by that alone.", "The cut leaves half of one plane on each side, and a face that ends in a whole plane can have very different values.", "The cut breaks 7.2 Ga–S (2.28 Å) bonds per nm², for the two new faces together.", "The slab's atoms weren't shaken in DFT, so any distortion that orders the orbitals at the face may have been missed. In our tests with a U on six faces whose ions have a choice of orbitals, shaking lowered two surface energies, by 12 and 23%.", "The slab is bare and stoichiometric. A learned potential (PET-OMat) chose its cut and starting positions, from which r²SCAN relaxed it, with its middle held. A reconstruction may have been missed.", "The remaining notes are on the crystal's structure and ground state.", "r²SCAN can choose the wrong magnetic order, or give one to a crystal that really has none."], "caution": "Some of these results are doubtful; see the notes after them.", "structure": {"cell": {"a": 5.275, "c": 10.401}, "sites": [["Co", "2a", 0, 0, 0], ["Ga", "2b", 0, 0, 0.5], ["Ga", "2c", 0, 0.5, 0.25], ["S", "8g", 0.2452, 0.2546, 0.872]], "relaxed_in": "r²SCAN", "starting_structure": "a calculated one from the Materials Project", "slab": {"atoms": 84, "thickness_A": 15.6, "surface_cell": {"a": 10.55, "b": 10.55, "gamma": 90.0}}}, "values": {"surface_energy_J_per_m2": 0.91, "ionisation_energy_eV": 6.23, "electron_affinity_eV": 4.63, "ionisation_energy_hse06_eV": 6.91, "electron_affinity_hse06_eV": 3.81, "gap_at_face_eV": 0.84, "filled_surface_states_above_valence_top_eV": 0.38, "empty_surface_states_below_conduction_bottom_eV": 0.38, "tensile_surface_stress_averaged_over_directions_N_per_m": 0.2, "outer_atoms_move_out_from_slab_middle_A": {"Ga": -1.36}, "moment_within_spheres_of_topmost_atoms_μB": {"Co": 2.19}, "their_moment_within_spheres_in_the_crystal_μB": {"Co": 2.34}}, "ground_state": {"method": "r²SCAN", "program": "dft", "energy_above_hull_meV_per_atom": 0, "magnetic_order": "antiferromagnetic"}, "notes_on_the_results": {"notes": ["Relaxing forms new Co–Ga bonds of 2.42 Å.", "It moves Ga atoms by up to 1.5 Å, so the values are of a face that has rearranged, and may no longer end as it was cut.", "Another cut of this face, which the learned potential puts about as low or lower, wasn't calculated to the end or failed a check.", "The remaining notes are on the crystal's structure and ground state.", "Without a U, the gap in r²SCAN of a compound with moments on an open d shell can be several times too narrow."]}, "run_times": {"this_property": ["The learned potential PET-OMat, first guess at the structure, which DFT may not use (14 atoms): 11 s on 4 vCPUs (Intel Xeon).", "The learned potential PET-OMat, screening and relaxations of candidate slabs, 6 runs: from 61 s (at most 96 atoms, 1 face) to 5.5 min (at most 96 atoms, 13 faces) on 16 vCPUs, summing to 12 min.", "r²SCAN single point, 21 runs (spin-polarised): from 10 s (14 atoms, 56 k-points) to 11 min (42 atoms, 66 k-points, cell with vacuum) on 16 vCPUs (AMD EPYC), summing to 48 min.", "r²SCAN single point, 4 runs (spin-polarised, cell with vacuum): from 3.2 min (84 atoms, 36 k-points) to 7.8 min (70 atoms, 45 k-points) on 32 vCPUs (AMD EPYC), summing to 20 min.", "r²SCAN single point (28 atoms, 468 k-points, spin-polarised): 34 min on 16 vCPUs (AMD EPYC).", "r²SCAN relaxation in a fixed cell, 2 runs (spin-polarised, cell with vacuum): 2.2 min (56 atoms, 4 k-points, 12 steps) and 5.8 min (84 atoms, 9 k-points, 5 steps) on 16 vCPUs (AMD EPYC).", "r²SCAN single point with band energies (84 atoms, 9 k-points, bands at 14 k-points, spin-polarised, cell with vacuum): 6.7 min on 16 vCPUs (AMD EPYC).", "r²SCAN single point with band energies (14 atoms, 32 k-points, bands at 1 k-point, spin-polarised): 22 s on 4 vCPUs (AMD EPYC).", "HSE06 single point with band energies (14 atoms, 32 k-points, bands at 7 k-points, spin-polarised): 3.1 min on 16 vCPUs (Intel Xeon).", "HSE06 single point (56 atoms, 4 k-points, spin-polarised, cell with vacuum): 1.9 h on 32 vCPUs (AMD EPYC).", "Together these used 100 vCPU-hours.", "These runs were for 7 cuts of its faces together."]}}